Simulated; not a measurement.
{"formula": "YBiO3", "space_group": "R-3", "property": "phonon spectrum", "method": {"name": "harmonic phonons by finite displacements in r²SCAN", "program": "The DFT code for the forces and phonopy 4.13 for the interpolation, with our own scripts for the force constants and sums", "known_error": "In our tests of r²SCAN on insulators without moments, the highest optical frequency at Γ, without any longitudinal shift, was typically 1.3% from the measured one (91 crystals) and the entropy at 298 K 1.2% (62), with nine in ten within about 6 and 4%, but one soft polar mode was 30% too low."}, "notes": ["The force constants are from frozen waves at 4 distinct wavevectors, on a superlattice that is at least 12 Å across.", "The LO–TO splitting is from Born charges and ε∞ found by perturbation theory with r²SCAN.", "The optical frequencies at Γ are without the shift of the longitudinal modes.", "The sums over the modes are given whether or not the crystal survives to each temperature, and leave out anharmonicity and thermal expansion.", "An instability between the calculated wavevectors could be missed, as could a weak one to a uniform strain.", "The Debye temperature is that of a Debye spectrum with the same mean frequency, and can lie far from the usual one, which rests on the sound waves.", "The dispersion's lines are in the reciprocal axes of the conventional cell, and run from Γ up to the wave that doubles the primitive cell. A point with * is interpolated, which is least sure for the lowest branches, and can make a real mode imaginary. At ζ = 0 the longitudinal modes have their shift for that direction.", "Wavevectors q are in the reciprocal axes of the conventional cell.", "The vibrations are calculated without spin–orbit coupling, which can shift them with such heavy atoms.", "The remaining notes are on the crystal's structure and ground state.", "With spin–orbit coupling a gap in r²SCAN is usually too narrow, so it needn't be nearer the real one than the gap without."], "caution": "The crystal's structure or ground state is in some doubt; see the notes after the results.", "structure": {"cell": {"a": 6.026, "c": 14.748}, "sites": [["Y", "6c", 0, 0, 0.1389], ["Bi", "6c", 0, 0, 0.3572], ["O", "18f", 0.0424, 0.2902, 0.7465]], "relaxed_in": "r²SCAN", "starting_structure": "a calculated one from the Alexandria database"}, "values": {"has_imaginary_modes": false, "highest_frequency_cm-1": 612, "optical_frequencies_at_gamma_cm-1": [107, 112, 112, 114, 114, 188, 208, 218, 218, 221, 249, 249, 258, 267, 267, 318, 319, 319, 330, 330, 425, 425, 425, 445, 445, 555, 568], "highest_longitudinal_frequency_at_gamma_cm-1": 612, "frequencies_at_zone_boundary_cm-1": {"q = (0, 1/2, 1)": [50, 68, 72, 89, 90, 98, 103, 128, 161, 178, 181, 203, 212, 225, 248, 251, 267, 290, 293, 294, 354, 373, 391, 400, 427, 448, 523, 530, 543, 559], "q = (1/2, 0, 1/2)": [51, 57, 68, 76, 86, 116, 130, 148, 173, 192, 202, 208, 209, 215, 241, 252, 265, 269, 292, 330, 356, 374, 374, 407, 420, 454, 508, 525, 560, 586], "q = (0, 0, 3/2)": [52, 52, 66, 78, 106, 106, 126, 126, 178, 184, 214, 214, 234, 234, 236, 237, 237, 277, 322, 322, 354, 354, 419, 419, 442, 452, 452, 498, 570, 593]}, "dispersion_cm-1": {"(ζ, 0, 0)": {"ζ = 0": [0, 0, 0, 107, 112, 112, 114, 142, 188, 208, 218, 218, 221, 249, 258, 267, 267, 314, 318, 319, 330, 330, 372, 425, 425, 445, 445, 555, 568, 581], "ζ = 3/4*": [46, 59, 64, 86, 101, 105, 118, 138, 184, 187, 209, 212, 222, 227, 237, 238, 250, 280, 311, 328, 353, 367, 373, 405, 435, 459, 489, 509, 562, 586], "ζ = 3/2": [50, 68, 72, 89, 90, 98, 103, 128, 161, 178, 181, 203, 212, 225, 248, 251, 267, 290, 293, 294, 354, 373, 391, 400, 427, 448, 523, 530, 543, 559]}, "(ζ, ζ, 0)": {"ζ = 0": [0, 0, 0, 107, 112, 112, 114, 142, 188, 208, 218, 218, 221, 249, 258, 267, 267, 314, 318, 319, 330, 330, 372, 425, 425, 445, 445, 555, 568, 581], "ζ = 1/3*": [49, 64, 67, 89, 94, 114, 123, 141, 145, 184, 193, 206, 220, 221, 246, 256, 271, 280, 297, 313, 338, 379, 388, 394, 410, 443, 524, 538, 554, 565], "ζ = 1/2": [50, 68, 72, 89, 90, 98, 103, 128, 161, 178, 181, 203, 212, 225, 248, 251, 267, 290, 293, 294, 354, 373, 391, 400, 427, 448, 523, 530, 543, 559]}, "(0, 0, ζ)": {"ζ = 0": [0, 0, 0, 107, 112, 112, 114, 114, 188, 208, 218, 218, 221, 249, 249, 267, 267, 307, 319, 319, 330, 330, 425, 425, 425, 445, 445, 484, 555, 612], "ζ = 3/4*": [38, 38, 54, 101, 109, 109, 119, 119, 175, 194, 220, 220, 228, 228, 232, 264, 264, 293, 313, 313, 348, 348, 414, 414, 431, 455, 455, 492, 562, 604], "ζ = 3/2": [52, 52, 66, 78, 106, 106, 126, 126, 178, 184, 214, 214, 234, 234, 236, 237, 237, 277, 322, 322, 354, 354, 419, 419, 442, 452, 452, 498, 570, 593]}}, "density_of_states": {"bin_width_cm-1": 40, "percent_of_modes": [1, 10, 11, 6, 8, 13, 10, 7, 6, 6, 6, 4, 3, 5, 5, 0]}, "mean_frequency_cm-1": 271, "mean_frequency_by_element_cm-1": {"Y": 189, "Bi": 105, "O": 353}, "debye_temperature_of_the_mean_frequency_K": 519, "widest_gap_cm-1": 0, "zero_point_energy_meV_per_atom": 50.3, "vibrational_free_energy_meV_per_atom": {"50 K": 50, "100 K": 47, "200 K": 34, "298 K": 12, "600 K": -95, "1000 K": -295}, "vibrational_entropy_J_per_K_mol_atoms": {"50 K": 2.6, "100 K": 7.7, "200 K": 17.7, "298 K": 25.5, "600 K": 41.4, "1000 K": 53.8}, "isochoric_heat_capacity_J_per_K_mol_atoms": {"50 K": 4.7, "100 K": 10.6, "200 K": 17.9, "298 K": 21.1, "600 K": 23.8, "1000 K": 24.5}, "isochoric_specific_heat_at_298_K_J_per_g_K": 0.305, "mean_on_site_force_constant_N_per_m": {"Y": 224, "Bi": 197, "O": 134}, "rms_displacement_along_one_axis_at_298_K_Å": {"Y": 0.077, "Bi": 0.087, "O": 0.099}, "rms_displacement_along_one_axis_at_0_K_Å": {"Y": 0.036, "Bi": 0.032, "O": 0.061}, "rms_displacement_by_axis_at_298_K_Å": {"Y": {"c": 0.086, "perpendicular to c": 0.071}, "Bi": {"c": 0.087, "perpendicular to c": 0.086}, "O": {"c": 0.102, "perpendicular to c": 0.097}}}, "ground_state": {"method": "r²SCAN", "program": "dft", "energy_above_hull_meV_per_atom": 79, "magnetic_order": "none"}, "notes_on_the_results": {"notes": ["The zone's boundary is listed only where a wave doubles the cell. The softest mode there has 97% of its kinetic energy on Bi, and moves the atoms mostly perpendicular to c. Bi moves furthest.", "The spectrum has no gap wider than 6 cm⁻¹.", "The remaining notes are on the crystal's structure and ground state.", "Another structure of this formula, one built by analogy in space group C2/c, lies 28 meV per atom below the crystal.", "Without spin–orbit coupling, a wide gap in r²SCAN of an oxide of Bi is typically within about 10% of the measured edge of absorption."]}, "run_times": {"this_property": ["r²SCAN single point, 11 runs (10 atoms, 128 k-points): 10 to 35 s each on 4 vCPUs (Intel Xeon), summing to 4.1 min.", "r²SCAN single point, 37 runs (20 atoms, 64 k-points): 9 to 27 s each on 16 vCPUs, summing to 9.1 min.", "r²SCAN DFPT permittivity and Born charges with their ground state (10 atoms, 4×4×4 k-mesh, further k-points of its own for the field's response): 6 s on 16 vCPUs (Intel Xeon).", "phonopy, phonon spectrum and thermal properties from given force constants (10 atoms): 2 s on 4 vCPUs (Intel Xeon).", "phonopy, phonon density of states from given force constants (10 atoms): 2 s on 4 vCPUs (Intel Xeon).", "phonopy, phonon dispersion from given force constants (10 atoms): 1 s on 4 vCPUs (Intel Xeon).", "Together these used 2.7 vCPU-hours."]}}